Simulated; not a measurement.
{"formula": "Pb4InSb3O13", "space_group": "R3m", "property": "refractive index and optical absorption", "method": {"name": "r²SCAN by independent particles, moved to HSE06's gap, without excitons, local fields, phonons or spin–orbit coupling", "program": "dft", "known_error": "In our tests on 54 crystals with direct gaps over 1.2 eV, it missed the refractive index measured below the gap by 3% on average, while Abbe numbers were about a quarter too high, and absorption near the edge was often only half the measured."}, "notes": ["If p, d or f levels of Pb and Sb form a band edge, spin–orbit coupling mixes them, which can brighten a weak or forbidden transition, though not one that parity forbids, and can shrink the spread between polarisations.", "The onsets share the error of HSE06's gap. In our tests on 31 oxides and halides of Zn, Cd, Ga, In, Ge, Sn or Sb, HSE06's gap was nearly always narrower than the measured one, by 0.55 eV on average.", "The remaining notes are on the crystal's structure and ground state.", "The gap of an oxide of Zn, Cd, In or tetravalent Sn in r²SCAN is often half the real one.", "With spin–orbit coupling a gap in r²SCAN is usually too narrow, so it needn't be nearer the real one than the gap without."], "caution": "Some of these results are doubtful; see the notes after them.", "structure": {"cell": {"a": 7.522, "c": 18.351}, "sites": [["Pb", "3a", 0, 0, 0], ["Pb", "9b", 0.1668, 0.8332, 0.8303], ["In", "3a", 0, 0, 0.4972], ["Sb", "9b", 0.1672, 0.8328, 0.3303], ["O", "3a", 0, 0, 0.8763], ["O", "9b", 0.1304, 0.8696, 0.6817], ["O", "9b", 0.1426, 0.8574, 0.4357], ["O", "9b", 0.193, 0.807, 0.2259], ["O", "9b", 0.2019, 0.7981, 0.9782]], "relaxed_in": "r²SCAN", "starting_structure": "a calculated one from the Materials Project"}, "values": {"refractive_index_at_long_wavelengths": 2.19, "electronic_permittivity": 4.8, "refractive_index_at_589_nm": 2.28, "refractive_index_at_589_nm_by_polarisation": {"across c": 2.27, "along c": 2.29}, "birefringence_at_long_wavelengths": 0.014, "birefringence_at_589_nm": 0.016, "abbe_number": null, "onset_of_direct_absorption_at_1_per_μm_eV": 2.98, "onset_above_band_gap_eV": 0.61, "onset_of_direct_absorption_at_10_per_μm_eV": 3.94, "direct_absorption_at_589_nm_per_μm": 0, "efficiency_of_an_ideal_solar_cell_0.5_μm_thick_by_direct_absorption_percent": 4.7}, "ground_state": {"method": "r²SCAN", "program": "dft", "energy_above_hull_meV_per_atom": 0, "magnetic_order": "none"}, "notes_on_the_results": {"notes": ["Every transition is moved up by 0.71 eV, which makes the least direct gap 2.70 eV, as in HSE06. The band gap in HSE06 is 2.37 eV, and without phonons nothing is absorbed between the two.", "The transition across r²SCAN's least direct gap, at Γ, is weak: its Kane energy 2|p|²/m is 0.46 eV, as a mean over polarisations (0.69 across c and 0.00 along c). That is summed over the 2 transitions within about 0.03 eV of the lowest. The first transition at that point whose mean Kane energy is 1 eV or more lies 0.95 eV higher.", "Some polarisation reaches 1 per μm at 2.86 eV, and at 3.17 eV all of them do, a spread of 0.32 eV. By axis, it is first reached at 2.86 eV across c and 3.17 eV along c.", "Up to 10 eV, the mean ε₂, smoothed by 0.1 eV, has a peak of 5.8 at 6.8 eV.", "The mean index rises by 0.0768 from 656 to 486 nm, for an Abbe number of 16.6, which doesn't count, since the crystal absorbs at or near those wavelengths.", "Sunlight (AM1.5G) offers 7.9 mA/cm² above the band gap of 2.37 eV, of which a film 500 nm thick on a mirror, with no reflection at its front, absorbs 2.5 by direct transitions. With only the radiative loss of a perfect absorber with that gap, a film's efficiency would be 4.7%. With so indirect a gap a real film also absorbs with a phonon's help, as silicon does, and could be far more efficient.", "Spin–orbit coupling, which is left out, narrows the least direct gap by 0.12 eV, and may move the onsets by as much."]}, "run_times": {"this_property": ["HSE06 single point with band energies (21 atoms, 3×3×3 k-mesh, bands at 3 k-points): 59 s on 16 vCPUs (Intel Xeon).", "r²SCAN single point with independent-particle optics (21 atoms, 4×4×4 k-mesh, 160 bands, k·p interpolation between the k-points): 91 s on 4 vCPUs (Intel Xeon).", "r²SCAN single point with independent-particle optics (21 atoms, 4×4×4 k-mesh, 1 k-point for the optics, 31 empty bands): 39 s on 4 vCPUs (Intel Xeon).", "Together these used 24 vCPU-minutes."]}}